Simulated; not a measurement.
{"formula": "FeSbO2Cl", "space_group": "P1", "property": "orbital make-up of the electronic states", "method": {"name": "r²SCAN+U+rVV10 (U = 2.5 eV on Fe), with Löwdin's projections of the states", "program": "our DFT code", "known_error": "In our tests on eleven compounds of Cr to Ni, VASP's U, which acts on other orbitals than our DFT code's, gave the d states 1 to 9 points more of the valence edge, in one made the lowest empty state another band's, and moved the d states' centre up by up to 0.4 eV and the anion's p down by up to 0.6 in the five where those were compared, while another choice of orbitals often changes a share by 10 to 60% of itself."}, "notes": ["Our DFT code projects the states on free atoms' orbitals, made orthogonal by Löwdin's method, and our own script averages over energy, so counts and shares are approximate.", "A shell's centre is the mean energy of the middle 80% of its filled states, over all its element's atoms, and its marks are the means around their 10% and 90% points. Its count includes its share of the bonds, so a formally empty shell has one too.", "What a shell has below the lowest energy that is counted, as in the 2s bands of N, O and F, is left out, so its count can be short.", "Energies are from the valence-band top, and states are counted down to −12 eV, or −17 for Sb 5s. A shell may have gaps between its marks, so its centre is a mean and needn't be a level. Weight in a distant band can pull a mark far out, and the centre too.", "The U lowers the filled states of the shell that it acts on and raises the empty ones, so these figures depend on its size.", "The shares of the highest filled and the lowest empty state are means over any states that are degenerate with them. Those within 0.3 eV can differ, since a flatter band nearby can outweigh that state.", "The rest of the states lies in shells that aren't named, such as most elements' outer s, or in no orbital, as between the atoms. Most metals' empty p shells aren't projected on, so their neighbours' counts and shares take in part of that weight.", "These states are calculated without spin–orbit coupling, which would split Sb 5p.", "The remaining notes are on the crystal's structure and ground state.", "In our tests on oxides, the gap in r²SCAN with a U missed measured ones by 0.5 eV on average, and was about as often too wide as too narrow.", "r²SCAN+U+rVV10 can choose the wrong magnetic order, or give one to a crystal that really has none.", "With a U, an order of the d orbitals can distort a crystal far more than it really does."], "caution": "The crystal's structure or ground state is in some doubt; see the notes after the results.", "values": {"filled_shells": {"Fe 3d": {"electrons_per_atom": 6.2, "centre_eV": -3.76, "lower_mark_eV": -6.0, "upper_mark_eV": -0.6}, "Sb 5s": {"electrons_per_atom": 1.6, "centre_eV": -6.95, "lower_mark_eV": -10.2, "upper_mark_eV": -1.3}, "Sb 5p": {"electrons_per_atom": 1.5, "centre_eV": -4.48, "lower_mark_eV": -6.8, "upper_mark_eV": -1.4}, "O 2p": {"electrons_per_atom": 5.1, "centre_eV": -4.29, "lower_mark_eV": -7.6, "upper_mark_eV": -1.8}, "Cl 3p": {"electrons_per_atom": 5.6, "centre_eV": -3.29, "lower_mark_eV": -5.3, "upper_mark_eV": -1.6}}, "shares_within_0.3_eV_of_the_valence_band_top_percent": {"Fe 3d": 72, "O 2p": 13, "Cl 3p": 7, "Sb 5p": 4, "Sb 5s": 2, "the rest": 2}, "shares_within_0.3_eV_of_the_conduction_band_bottom_percent": {"Fe 3d": 80, "Sb 5p": 10, "O 2p": 3, "Cl 3p": 1, "the rest": 6}, "shares_of_the_highest_filled_state_percent": {"Fe 3d": 65, "O 2p": 15, "Cl 3p": 10, "Sb 5p": 5, "Sb 5s": 2, "the rest": 2}, "shares_of_the_lowest_empty_state_percent": {"Fe 3d": 53, "Sb 5p": 31, "O 2p": 3, "Cl 3p": 1, "the rest": 11}}, "structure": {"cell": {"a": 3.823, "b": 5.776, "c": 7.473, "alpha": 103.87, "beta": 90.15, "gamma": 90.25}, "sites": [["Fe", "1a", 0, 0, 0], ["Fe", "1a", 0.4952, 0.6642, 0.1476], ["Sb", "1a", 0.4887, 0.6445, 0.6716], ["Sb", "1a", 0.9902, 0.0194, 0.4766], ["O", "1a", 0.488, 0.847, 0.9322], ["O", "1a", 0.4886, 0.8578, 0.4753], ["O", "1a", 0.985, 0.8167, 0.2164], ["O", "1a", 0.9894, 0.8064, 0.6737], ["Cl", "1a", 0.4802, 0.2929, 0.2474], ["Cl", "1a", 0.9821, 0.3709, 0.9002]], "relaxed_in": "r²SCAN+U+rVV10 (U = 2.5 eV on Fe)", "starting_structure": "a calculated one from the Alexandria database"}, "ground_state": {"method": "r²SCAN+U+rVV10", "program": "our DFT code", "energy_above_hull_meV_per_atom": 28, "magnetic_order": "antiferromagnetic"}, "notes_on_the_results": {"notes": ["The remaining notes are on the crystal's structure and ground state.", "The crystal's structure is within 0.1 Å of space group P2_1.", "The crystal's relaxation began in space group P2_1/m with 10 atoms in the primitive cell, and didn't keep that symmetry.", "The electrons with a U may settle in several states, and this is the lowest that a search found in this cell."]}, "run_times": {"this_property": ["Our DFT code, r²SCAN+U+rVV10 single point with density of states (20 atoms, 80 k-points, 640-point k-mesh for the density of states, spin-polarised): 5.5 min on 16 vCPUs (Intel Xeon)."]}}